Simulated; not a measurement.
{"formula": "Pd7InBi2", "space_group": "I4/mmm", "property": "optical response and colour of a metal", "method": {"name": "r²SCAN", "program": "dft", "known_error": "In our tests on 21 metals, its reflectance near 633 nm missed the measured one by 4 percentage points in the median, but by 19 to 28 in copper, TiN and AuAl₂, and in an earlier test by 38 in VN."}, "notes": ["The spectrum is that of independent particles, without local fields or spin–orbit coupling. The free electrons' damping isn't calculated, but taken as 0.1 eV. The transitions between bands are smeared by 0.1 eV, and their lifetimes, which would smooth peaks and dips, are left out.", "A reflectance is a flat surface's at normal incidence, and the colour is that of its mirror reflection in daylight. They and ε are means over polarisations. The film is free-standing and has that mean ε, and the sunlight is AM1.5G. The sphere is far smaller than the wavelength, and a value for a range is a mean over photon energy.", "The lowest plasmon is taken as the first energy at which ε₁ rises through zero with an ε₂ under 2, or under 5 if that zero is sharp. The strongest peak of energy loss can lie far higher. Over 8 eV ε₁ often grazes zero, so the plasmon can be many eV wide, and another zero could have counted. Its energy hasn't been tested against measurement."], "values": {"unscreened_plasma_energy_of_free_electrons_eV": 4.29, "least_unscreened_plasma_energy_over_polarisations_eV": 3.86, "polarisation_of_plasmon_and_onset": "along c", "lowest_plasmon_eV": 9.76, "interband_onset_eV": null, "reflectance_percent": {"450 nm": 56, "550 nm": 64, "633 nm": 66, "650 nm": 66}, "permittivity_at_633_nm": {"ε1": -10, "ε2": 21}, "interband_ε2": {"0.5 eV": 64, "0.75 eV": 62, "1 eV": 46, "1.25 eV": 36, "1.5 eV": 31, "2 eV": 20, "3 eV": 10, "5 eV": 5.6}, "plasmonic_quality_−ε1/ε2_at_633_nm": 0.5, "colour_CIELAB": {"L*": 84, "a*": 0, "b*": 6, "C*": 6}, "sunlight_absorbed_by_an_opaque_piece_percent": 35, "daylight_through_a_10_nm_film_percent": 25, "width_of_hyperbolic_range_eV": 0.0, "absorption_of_a_small_sphere_in_water_um2_per_um3": {"400 to 700 nm": 18, "700 to 1350 nm": 3.8}, "mean_interband_ε2_from_800_to_2500_nm": 48}, "structure": {"cell": {"a": 4.004, "c": 23.425}, "sites": [["Pd", "2a", 0, 0, 0], ["Pd", "4d", 0, 0.5, 0.25], ["Pd", "8g", 0, 0.5, 0.0849], ["In", "2b", 0, 0, 0.5], ["Bi", "4e", 0, 0, 0.1664]], "relaxed_in": "r²SCAN", "starting_structure": "a guess, made by putting other elements into a known structure and scaling its cell"}, "ground_state": {"method": "r²SCAN", "program": "dft", "energy_above_hull_meV_per_atom": 52, "magnetic_order": "none"}, "notes_on_the_results": {"notes": ["The free electrons' plasma energy is 4.29 eV (3.9 across c and 5.1 along c). The plasmon is given for light polarised along c, where the crystal conducts best. That polarisation's ε₁ first rises through zero at 7.74 eV, but with an ε₂ of 2.8 that is too damped to count as a plasmon. With such a loss a zero counts only if its width is under a fifth of its energy, and this one's width is 3.01 eV. The lowest zero that is sharp, or has little loss, is the plasmon at 9.76 eV.", "For light polarised along c, the ε₂ of the transitions between bands is already over 1 at 0.3 eV, the lowest energy that is looked at, so no onset is given. A clear window, in which it stays under 1 just above the plasmon, is looked for only where the plasmon lies under 5 eV.", "At 633 nm, depending on the polarisation, it reflects 63% across c and 72% along c, a contrast of 9 points.", "The absorption of a small sphere of it in water has no strong, clear peak between 0.5 and 5 eV, but rises to 84 μm² per μm³ by 5 eV. The sphere's plasmon needs ε₁ near −3.5 and a small ε₂.", "From 1.10 eV to 1.38 eV, ε₁ is negative for one polarisation and positive for another, and that is the widest of several such stretches. But to count as hyperbolic it has to be larger in size than ε₂ in both, and no such range is 0.05 eV wide. Within that stretch it comes nearest at 1.24 eV, where ε is 3.9 + 35i across c and −33 + 41i along c."]}, "run_times": {"this_property": ["r²SCAN single point with independent-particle optics (10 atoms, 324 k-points, 162-point k-mesh for the optics, 176 bands, k·p interpolation between the k-points): 4.0 min on 4 vCPUs (Intel Xeon)."]}}